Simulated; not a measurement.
{"formula": "AuZr2O2", "space_group": "I4/mmm", "property": "orbital make-up of the electronic states", "method": {"name": "r²SCAN, with Löwdin's projections of the states", "program": "our DFT code", "known_error": "In our tests on 61 crystals, our DFT code and VASP agreed within 0.05 eV on a centre and 1 point on a share nine times in ten, but another choice of orbitals often changes a share by 10 to 60% of itself, and typically moves a centre by 0.1 eV, or by 0.3 for an early metal's d and 0.7 for a metal's p."}, "notes": ["Our DFT code projects the states on free atoms' orbitals, made orthogonal by Löwdin's method, and our own script averages over energy, so counts and shares are approximate.", "A shell's centre is the mean energy of the middle 80% of its filled states, over all its element's atoms, and its marks are the means around their 10% and 90% points. Its count includes its share of the bonds, so a formally empty shell has one too.", "What a shell has below the lowest energy that is counted, as in the 2s bands of N, O and F, is left out, so its count can be short.", "Energies are from the Fermi level, and states are counted down to −12 eV. A shell may have gaps between its marks, so its centre is a mean and needn't be a level. Weight in a distant band can pull a mark far out, and the centre too.", "Densities of states are of both spins, and are converged to about 5%, except beside narrow peaks and in dips. Those at the Fermi level are averaged over about 0.1 eV, so beside a steep edge they take in its tail.", "The rest of the states lies in shells that aren't named, such as most elements' outer s, or in no orbital, as between the atoms. Most metals' empty p shells aren't projected on, so their neighbours' counts and shares take in part of that weight.", "These states are calculated without spin–orbit coupling, which would split Au 5d."], "structure": {"cell": {"a": 3.752, "c": 10.575}, "sites": [["Au", "2a", 0, 0, 0], ["Zr", "4e", 0, 0, 0.3519], ["O", "4d", 0, 0.5, 0.25]], "relaxed_in": "r²SCAN", "starting_structure": "a calculated one from the Alexandria database"}, "values": {"filled_shells": {"Au 5d": {"electrons_per_atom": 9.6, "centre_eV": -5.12, "lower_mark_eV": -6.0, "upper_mark_eV": -4.5}, "Zr 4d": {"electrons_per_atom": 2.4, "centre_eV": -4.28, "lower_mark_eV": -8.0, "upper_mark_eV": -0.3}, "O 2p": {"electrons_per_atom": 4.9, "centre_eV": -6.79, "lower_mark_eV": -8.1, "upper_mark_eV": -4.8}}, "states_at_the_fermi_level_per_eV_per_atom": 0.43, "mean_states_per_eV_per_atom_in_ranges_from_the_fermi_level": {"−1.5 to 0 eV": 0.29, "−0.3 to 0 eV": 0.42, "0 to 0.3 eV": 0.49, "0 to 1.5 eV": 0.66}, "shares_at_the_fermi_level_percent": {"Zr 4d": 79, "O 2p": 7, "Au 5d": 3, "the rest": 11}, "states_at_the_fermi_level_per_eV_per_atom_of_its_element": {"Au 5d": 0.06, "Zr 4d": 0.85, "O 2p": 0.071}}, "ground_state": {"method": "r²SCAN", "program": "our DFT code", "energy_above_hull_meV_per_atom": 117, "magnetic_order": "none"}, "notes_on_the_results": {"notes": ["Within 1.5 eV of the Fermi level the density of states, per eV and atom and averaged over about 0.1 eV, is highest (1.22) at +0.75 eV. It stays above half of that from +0.38 to +0.97 eV. Within 1.5 eV of the Fermi level it is lowest (0.20) at the upper end of that range."]}, "run_times": {"this_property": ["Our DFT code, r²SCAN single point with density of states (5 atoms, 10×10×10 k-mesh, 19×19×19 k-mesh for the density of states): 29 s on 4 vCPUs (AMD EPYC)."]}}